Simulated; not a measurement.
{"material": "amorphous Hf₀.₆Ga₀.₄O₁.₁N₀.₄₇ on InAs", "family": "amorphous insulators on silicon, germanium and other cubic channels", "design": {"channel": "InAs", "host": "Hf", "guest": "Ga", "share": 0.4, "nitrogen": 0.3}, "what": "one periodic stack of amorphous Hf₀.₆Ga₀.₄O₁.₁N₀.₄₇ and InAs(001), with two interfaces", "formula": "Ga26Hf39In48As40N34O78", "method": "A stack is periodic, with two abrupt interfaces on InAs(001), and has no native oxide, interlayer, hydrogen or fixed charge. Both of the channel's faces end in In. The insulator has just enough extra anions to take the electrons of the faces' cut bonds. The insulator was melted and quenched between the faces by the learned potential PET-MAD, with every mass set to 25 u, under restraints that keep the channel whole, its back bonds free of anions, the anions apart and the film unpolarised. Then r²SCAN relaxed it for up to about eight steps at one k-point, with the channel's inner planes held, and lined up the two sides by the potentials at their atoms. The insulator's edges are medians over 6 cells of the glass alone, which PET-MAD quenched and r²SCAN relaxed. They are from PBE0 with 1/ε∞ of exact exchange, in one snapshot of PET-MAD's zero-point and 300 K vibrations. The channel's edges are HSE06's at r²SCAN's lattice, with the valence edge raised as spin–orbit coupling raises r²SCAN's. The code is our DFT code, but for the channel's lattice and spin–orbit shift and the glass's ε∞, which are VASP's.", "check_against_measurements": {"summary": "This method failed its check, against internal photoemission from one group on 12 channels and photoemission from seven groups on silicon. Between channels, a change in the insulator's conduction edge over the channel's valence edge was 0.68 eV off (root mean square), where 0.5 was allowed and predicting no change gives 0.70. A change of insulator was 0.69 eV off for electrons, against 0.64, and 0.87 for holes, against 0.92. Without silica, both were about twice as far off as predicting no change. Against internal photoemission, the conduction edges of insulators other than silica lay 0.5 eV too low on silicon, on average, and 0.5 eV too high on germanium. Barriers for holes were 0.7 eV too high on average, and Al₂O₃'s and HfO₂'s on silicon 0.9 to 2.3 eV too high. Nine of the alloy channels weren't compared, SiGe among them. The channel's gap, which the barrier for electrons subtracts, is unchecked, as are the density, the permittivity and the bonds.", "properties": {}}, "caveats": ["The potential feels no long-range field, and it sets where the ions near the interface end up, and so the interface's dipole. Melting eight pairs again in r²SCAN moved their mean barriers by up to 0.7 eV, and the standard errors leave that out.", "A stack has a gap if r²SCAN gives it over 0.3 eV at its one k-point. The others are averaged in, and the mean is unsound if they are the majority.", "By our own rule, a cell is partly crystallised if its cations' strongest Bragg peak is over half a perfect crystal's. Glassy ones have 0.15 to 0.4 of it, and some lie between.", "The hybrid's gaps of these glasses can miss those of real films by about 2 eV either way. Silica's is 9.9 eV against a measured 8.9 (Afanas'ev and Stesmans, 2000)."], "this_stack": {"electron_barrier_ev": 2.332, "hole_barrier_ev": 1.752, "r2scan_gap_at_one_k_point_ev": 0.12}, "mean_of_all_stacks": {"electron_barrier_ev": 2.552, "hole_barrier_ev": 1.527, "percent_with_a_gap": 90.0}, "partly_crystallised": false, "strongest_bragg_peak_of_the_cations": 0.238, "mean_atom_of_the_channel_faces": {"bonds_to_insulator_anions": 2.125, "bonds_to_insulator_cations": 0.188, "bonds_along_the_face": 0.0, "share_with_under_four_bonds": 0.062}, "largest_force_left_ev_angstrom": 0.085, "quench_ps": 13.8, "structure_from_learned_potential": {"lattice_angstrom": [[12.219, 0.0, 0.0], [0.0, 12.219, 0.0], [0.0, 0.0, 32.945]], "sites_fractional": [["In", 0.9547, 0.95, 0.4525], ["In", 0.2716, 0.2539, 0.4748], ["In", 0.0315, 0.5244, 0.4623], ["In", 0.2517, 0.7298, 0.4497], ["In", 0.4927, 0.9997, 0.4633], ["In", 0.7288, 0.2169, 0.4609], ["In", 0.4877, 0.4681, 0.464], ["In", 0.7405, 0.7064, 0.4725], ["As", 0.1336, 0.3661, 0.4233], ["As", 0.3605, 0.1202, 0.4197], ["As", 0.1198, 0.8653, 0.4143], ["As", 0.381, 0.5985, 0.4123], ["As", 0.6248, 0.3633, 0.4167], ["As", 0.8677, 0.1148, 0.4151], ["As", 0.6218, 0.8597, 0.424], ["As", 0.8748, 0.6164, 0.4194], ["In", 0.0021, 0.2517, 0.3721], ["In", 0.2453, 0.9978, 0.3695], ["In", 0.9916, 0.7414, 0.3686], ["In", 0.2414, 0.4883, 0.3691], ["In", 0.4926, 0.2424, 0.3708], ["In", 0.7349, 0.9866, 0.3708], ["In", 0.4997, 0.7473, 0.3716], ["In", 0.7472, 0.495, 0.3706], ["As", 0.125, 0.125, 0.3245], ["As", 0.375, 0.375, 0.3245], ["As", 0.125, 0.625, 0.3245], ["As", 0.375, 0.875, 0.3245], ["As", 0.625, 0.125, 0.3245], ["As", 0.875, 0.375, 0.3245], ["As", 0.625, 0.625, 0.3245], ["As", 0.875, 0.875, 0.3245], ["In", 0.0, 0.0, 0.2782], ["In", 0.25, 0.25, 0.2782], ["In", 0.0, 0.5, 0.2782], ["In", 0.25, 0.75, 0.2782], ["In", 0.5, 0.0, 0.2782], ["In", 0.75, 0.25, 0.2782], ["In", 0.5, 0.5, 0.2782], ["In", 0.75, 0.75, 0.2782], ["As", 0.125, 0.375, 0.2318], ["As", 0.375, 0.125, 0.2318], ["As", 0.125, 0.875, 0.2318], ["As", 0.375, 0.625, 0.2318], ["As", 0.625, 0.375, 0.2318], ["As", 0.875, 0.125, 0.2318], ["As", 0.625, 0.875, 0.2318], ["As", 0.875, 0.625, 0.2318], ["In", 0.0, 0.25, 0.1854], ["In", 0.25, 0.0, 0.1854], ["In", 0.0, 0.75, 0.1854], ["In", 0.25, 0.5, 0.1854], ["In", 0.5, 0.25, 0.1854], ["In", 0.75, 0.0, 0.1854], ["In", 0.5, 0.75, 0.1854], ["In", 0.75, 0.5, 0.1854], ["As", 0.125, 0.125, 0.1391], ["As", 0.375, 0.375, 0.1391], ["As", 0.125, 0.625, 0.1391], ["As", 0.375, 0.875, 0.1391], ["As", 0.625, 0.125, 0.1391], ["As", 0.875, 0.375, 0.1391], ["As", 0.625, 0.625, 0.1391], ["As", 0.875, 0.875, 0.1391], ["In", 0.0017, 0.9999, 0.0938], ["In", 0.2399, 0.2654, 0.0921], ["In", 0.9945, 0.5081, 0.091], ["In", 0.233, 0.7696, 0.0938], ["In", 0.4883, 0.0134, 0.0919], ["In", 0.7469, 0.2553, 0.0934], ["In", 0.4962, 0.509, 0.0934], ["In", 0.7402, 0.7566, 0.0897], ["As", 0.1372, 0.4115, 0.0426], ["As", 0.3719, 0.1553, 0.0429], ["As", 0.1093, 0.8804, 0.0414], ["As", 0.3663, 0.6439, 0.0499], ["As", 0.6238, 0.3872, 0.0456], ["As", 0.8953, 0.1465, 0.0502], ["As", 0.6065, 0.8887, 0.04], ["As", 0.8608, 0.6262, 0.0395], ["In", 0.0147, 0.2847, 0.9998], ["In", 0.2071, 0.0549, 0.0078], ["In", 0.9647, 0.7194, 0.9797], ["In", 0.2536, 0.5579, 0.9893], ["In", 0.4661, 0.3174, 0.9988], ["In", 0.7397, 0.0414, 0.0139], ["In", 0.422, 0.8062, 0.0002], ["In", 0.7625, 0.4752, 0.9926], ["O", 0.8389, 0.8516, 0.4878], ["O", 0.342, 0.4167, 0.9677], ["O", 0.1246, 0.2486, 0.5951], ["O", 0.6718, 0.3849, 0.7984], ["Hf", 0.4391, 0.1868, 0.8322], ["O", 0.2524, 0.6354, 0.6694], ["N", 0.3331, 0.4985, 0.8044], ["O", 0.325, 0.1615, 0.789], ["Hf", 0.4991, 0.4322, 0.8049], ["Ga", 0.2862, 0.6555, 0.8035], ["Ga", 0.0277, 0.1183, 0.5432], ["N", 0.9709, 0.7008, 0.7389], ["Hf", 0.8755, 0.9104, 0.9146], ["O", 0.5598, 0.7675, 0.7667], ["Ga", 0.914, 0.4707, 0.9137], ["O", 0.7914, 0.4456, 0.5781], ["N", 0.0446, 0.9438, 0.6977], ["Hf", 0.6639, 0.5261, 0.5455], ["N", 0.9555, 0.7634, 0.567], ["Ga", 0.4823, 0.6928, 0.5124], ["Hf", 0.6977, 0.5007, 0.6402], ["O", 0.2635, 0.9058, 0.8201], ["Ga", 0.8529, 0.7598, 0.6116], ["Hf", 0.237, 0.9256, 0.7583], ["O", 0.7106, 0.2917, 0.5217], ["Hf", 0.381, 0.428, 0.5654], ["Ga", 0.4065, 0.8814, 0.8424], ["N", 0.847, 0.6098, 0.6256], ["O", 0.706, 0.2752, 0.7304], ["Hf", 0.5787, 0.9808, 0.5675], ["N", 0.5402, 0.1553, 0.677], ["Hf", 0.1251, 0.1633, 0.9042], ["Hf", 0.7463, 0.2394, 0.6719], ["O", 0.8561, 0.2365, 0.6117], ["Hf", 0.6744, 0.2158, 0.7881], ["Ga", 0.84, 0.2306, 0.9397], ["Ga", 0.8266, 0.0778, 0.6022], ["Ga", 0.6046, 0.7549, 0.5902], ["O", 0.4945, 0.6912, 0.6896], ["Ga", 0.794, 0.9468, 0.6876], ["O", 0.719, 0.2514, 0.8962], ["N", 0.8724, 0.4609, 0.7737], ["Hf", 0.3643, 0.3403, 0.9117], ["N", 0.4654, 0.3362, 0.8589], ["Hf", 0.6388, 0.4092, 0.8943], ["Ga", 0.2551, 0.4657, 0.7585], ["O", 0.0649, 0.9036, 0.794], ["O", 0.5444, 0.0462, 0.9157], ["Ga", 0.5528, 0.8187, 0.673], ["O", 0.1135, 0.0969, 0.8431], ["N", 0.9197, 0.6403, 0.829], ["O", 0.3385, 0.1764, 0.9278], ["O", 0.223, 0.4399, 0.545], ["O", 0.6833, 0.6185, 0.7869], ["N", 0.5685, 0.8903, 0.8324], ["O", 0.1257, 0.8329, 0.6292], ["O", 0.652, 0.3134, 0.6283], ["Hf", 0.6446, 0.911, 0.7702], ["O", 0.9168, 0.6273, 0.9237], ["Hf", 0.4452, 0.1359, 0.7328], ["Hf", 0.3885, 0.6779, 0.8974], ["Hf", 0.8773, 0.6554, 0.6865], ["O", 0.4993, 0.2672, 0.7781], ["Ga", 0.8384, 0.1577, 0.8639], ["Hf", 0.4072, 0.5509, 0.6705], ["O", 0.1209, 0.169, 0.9678], ["O", 0.1319, 0.6743, 0.9672], ["O", 0.3334, 0.71, 0.955], ["Hf", 0.1825, 0.4515, 0.8553], ["N", 0.758, 0.0658, 0.6531], ["O", 0.5921, 0.0757, 0.7594], ["Ga", 0.8169, 0.302, 0.5623], ["N", 0.6459, 0.9067, 0.7041], ["O", 0.3795, 0.5862, 0.5363], ["Hf", 0.963, 0.8717, 0.7493], ["Hf", 0.8674, 0.9097, 0.5435], ["N", 0.6206, 0.6067, 0.5945], ["N", 0.5517, 0.9064, 0.6251], ["O", 0.1259, 0.617, 0.5808], ["O", 0.211, 0.3197, 0.753], ["Ga", 0.2473, 0.3237, 0.7003], ["O", 0.9435, 0.2516, 0.5374], ["N", 0.9544, 0.845, 0.8662], ["O", 0.3829, 0.2838, 0.6049], ["O", 0.7713, 0.0183, 0.8779], ["O", 0.5846, 0.5248, 0.8484], ["N", 0.8014, 0.8621, 0.7826], ["O", 0.8551, 0.8146, 0.6665], ["N", 0.7351, 0.1377, 0.9643], ["Hf", 0.3725, 0.0198, 0.9179], ["Ga", 0.2285, 0.6151, 0.5367], ["O", 0.9844, 0.0022, 0.5112], ["Hf", 0.7236, 0.4457, 0.7387], ["Hf", 0.0127, 0.1136, 0.7179], ["O", 0.0139, 0.2213, 0.7644], ["O", 0.146, 0.3797, 0.6633], ["Ga", 0.5185, 0.237, 0.6285], ["O", 0.5471, 0.4042, 0.5575], ["Ga", 0.6035, 0.6451, 0.7352], ["Hf", 0.1611, 0.2019, 0.795], ["O", 0.5851, 0.1398, 0.4858], ["O", 0.1597, 0.7794, 0.8868], ["O", 0.7297, 0.6993, 0.8579], ["Ga", 0.699, 0.6779, 0.9143], ["Hf", 0.2494, 0.1841, 0.6297], ["O", 0.7655, 0.8044, 0.9328], ["Hf", 0.0843, 0.3523, 0.5475], ["O", 0.1426, 0.2092, 0.5177], ["N", 0.1034, 0.1536, 0.6646], ["Hf", 0.0083, 0.5732, 0.7798], ["O", 0.3398, 0.4441, 0.7083], ["N", 0.5335, 0.3121, 0.9385], ["O", 0.1402, 0.6172, 0.8281], ["O", 0.9946, 0.4768, 0.5226], ["O", 0.9129, 0.2293, 0.6875], ["Ga", 0.9298, 0.3215, 0.7947], ["N", 0.9503, 0.1665, 0.9042], ["O", 0.3259, 0.2036, 0.6863], ["N", 0.7415, 0.0237, 0.5577], ["N", 0.2131, 0.298, 0.8784], ["O", 0.3757, 0.8551, 0.8986], ["Ga", 0.367, 0.8622, 0.537], ["N", 0.5166, 0.8106, 0.549], ["N", 0.7234, 0.5958, 0.7013], ["O", 0.1885, 0.998, 0.9073], ["O", 0.1526, 0.0761, 0.7537], ["O", 0.3755, 0.9913, 0.7346], ["O", 0.3914, 0.0439, 0.858], ["O", 0.4366, 0.9986, 0.5266], ["Hf", 0.7806, 0.537, 0.8263], ["Hf", 0.0255, 0.6713, 0.8764], ["Hf", 0.5761, 0.7084, 0.8285], ["O", 0.544, 0.479, 0.6583], ["O", 0.6752, 0.538, 0.9384], ["N", 0.9744, 0.0266, 0.5902], ["O", 0.7896, 0.4054, 0.6793], ["Ga", 0.8483, 0.7846, 0.8283], ["O", 0.0715, 0.3764, 0.8152], ["Ga", 0.6063, 0.0228, 0.6631], ["Hf", 0.923, 0.5735, 0.5685], ["Hf", 0.1776, 0.8278, 0.9452], ["N", 0.4017, 0.7155, 0.835], ["N", 0.0114, 0.8688, 0.9497], ["Hf", 0.5475, 0.2458, 0.5301], ["O", 0.3104, 0.9327, 0.9713], ["N", 0.827, 0.2143, 0.8125], ["O", 0.2363, 0.7839, 0.5488], ["O", 0.7426, 0.818, 0.5805], ["N", 0.4082, 0.3317, 0.5058], ["O", 0.2377, 0.0363, 0.6128], ["O", 0.3257, 0.502, 0.6184], ["Hf", 0.119, 0.9265, 0.8513], ["O", 0.2571, 0.7497, 0.7586], ["N", 0.7975, 0.4485, 0.8773], ["Hf", 0.0114, 0.2835, 0.6421], ["N", 0.5922, 0.5996, 0.4931], ["O", 0.5417, 0.1464, 0.5793], ["O", 0.3132, 0.5204, 0.8924], ["Hf", 0.1449, 0.6952, 0.712], ["O", 0.8039, 0.6109, 0.5277], ["O", 0.5477, 0.6949, 0.8992], ["O", 0.8728, 0.016, 0.7286], ["O", 0.5971, 0.136, 0.8367], ["Hf", 0.1527, 0.5337, 0.6349], ["Ga", 0.6216, 0.0036, 0.867], ["Hf", 0.09, 0.987, 0.6359], ["N", 0.8893, 0.3724, 0.9604], ["N", 0.1418, 0.5541, 0.7448], ["Ga", 0.6146, 0.179, 0.9333], ["O", 0.02, 0.4323, 0.6014], ["O", 0.5504, 0.5, 0.7472], ["N", 0.1277, 0.8698, 0.7141], ["O", 0.3815, 0.7905, 0.4858], ["Ga", 0.1059, 0.775, 0.5803], ["O", 0.0566, 0.5021, 0.8905], ["O", 0.0407, 0.6124, 0.6674], ["O", 0.1562, 0.6278, 0.488]]}, "structure_after_r2scan": {"lattice_angstrom": [[12.219, 0.0, 0.0], [0.0, 12.219, 0.0], [0.0, 0.0, 32.945]], "sites_fractional": [["In", 0.9535, 0.9412, 0.454], ["In", 0.2727, 0.2447, 0.4763], ["In", 0.0333, 0.5163, 0.4638], ["In", 0.2525, 0.7224, 0.4513], ["In", 0.4931, 0.992, 0.4641], ["In", 0.7305, 0.2078, 0.4628], ["In", 0.4871, 0.4581, 0.4658], ["In", 0.7432, 0.6949, 0.4747], ["As", 0.1357, 0.3596, 0.4245], ["As", 0.3629, 0.1148, 0.4203], ["As", 0.1225, 0.8614, 0.416], ["As", 0.3828, 0.5928, 0.4131], ["As", 0.6285, 0.3572, 0.4182], ["As", 0.8697, 0.1088, 0.4164], ["As", 0.6251, 0.8541, 0.4257], ["As", 0.8784, 0.6113, 0.4202], ["In", 0.0014, 0.2498, 0.3731], ["In", 0.2445, 0.9962, 0.3702], ["In", 0.9922, 0.7407, 0.3697], ["In", 0.2395, 0.4861, 0.3701], ["In", 0.4924, 0.241, 0.3719], ["In", 0.7336, 0.9848, 0.3718], ["In", 0.4994, 0.7464, 0.3729], ["In", 0.7468, 0.4934, 0.3715], ["As", 0.125, 0.125, 0.3245], ["As", 0.375, 0.375, 0.3245], ["As", 0.125, 0.625, 0.3245], ["As", 0.375, 0.875, 0.3245], ["As", 0.625, 0.125, 0.3245], ["As", 0.875, 0.375, 0.3245], ["As", 0.625, 0.625, 0.3245], ["As", 0.875, 0.875, 0.3245], ["In", 0.0, 0.0, 0.2782], ["In", 0.25, 0.25, 0.2782], ["In", 0.0, 0.5, 0.2782], ["In", 0.25, 0.75, 0.2782], ["In", 0.5, 0.0, 0.2782], ["In", 0.75, 0.25, 0.2782], ["In", 0.5, 0.5, 0.2782], ["In", 0.75, 0.75, 0.2782], ["As", 0.125, 0.375, 0.2318], ["As", 0.375, 0.125, 0.2318], ["As", 0.125, 0.875, 0.2318], ["As", 0.375, 0.625, 0.2318], ["As", 0.625, 0.375, 0.2318], ["As", 0.875, 0.125, 0.2318], ["As", 0.625, 0.875, 0.2318], ["As", 0.875, 0.625, 0.2318], ["In", 0.0, 0.25, 0.1854], ["In", 0.25, 0.0, 0.1854], ["In", 0.0, 0.75, 0.1854], ["In", 0.25, 0.5, 0.1854], ["In", 0.5, 0.25, 0.1854], ["In", 0.75, 0.0, 0.1854], ["In", 0.5, 0.75, 0.1854], ["In", 0.75, 0.5, 0.1854], ["As", 0.125, 0.125, 0.1391], ["As", 0.375, 0.375, 0.1391], ["As", 0.125, 0.625, 0.1391], ["As", 0.375, 0.875, 0.1391], ["As", 0.625, 0.125, 0.1391], ["As", 0.875, 0.375, 0.1391], ["As", 0.625, 0.625, 0.1391], ["As", 0.875, 0.875, 0.1391], ["In", 0.0042, 0.9968, 0.094], ["In", 0.2446, 0.2608, 0.0915], ["In", 0.9983, 0.5045, 0.0903], ["In", 0.2383, 0.7637, 0.0924], ["In", 0.4926, 0.0084, 0.0909], ["In", 0.7496, 0.2519, 0.0931], ["In", 0.4985, 0.5065, 0.0928], ["In", 0.7428, 0.7556, 0.0893], ["As", 0.1427, 0.4073, 0.0425], ["As", 0.3753, 0.1485, 0.0423], ["As", 0.1098, 0.875, 0.0422], ["As", 0.3735, 0.6405, 0.0487], ["As", 0.626, 0.382, 0.0456], ["As", 0.9008, 0.1448, 0.0503], ["As", 0.6122, 0.8828, 0.0395], ["As", 0.8641, 0.6211, 0.0401], ["In", 0.0204, 0.2786, 0.0001], ["In", 0.2102, 0.0462, 0.008], ["In", 0.9691, 0.712, 0.9803], ["In", 0.2579, 0.5519, 0.9891], ["In", 0.47, 0.3113, 0.9978], ["In", 0.7453, 0.0363, 0.015], ["In", 0.4305, 0.8, 0.9972], ["In", 0.7704, 0.4661, 0.9941], ["O", 0.8415, 0.8404, 0.4894], ["O", 0.3443, 0.4079, 0.9681], ["O", 0.1301, 0.2364, 0.5965], ["O", 0.6754, 0.3723, 0.7989], ["Hf", 0.448, 0.1708, 0.8315], ["O", 0.2551, 0.6196, 0.6701], ["N", 0.3377, 0.4906, 0.8058], ["O", 0.336, 0.1359, 0.787], ["Hf", 0.5003, 0.4174, 0.8062], ["Ga", 0.2915, 0.6458, 0.804], ["Ga", 0.0293, 0.1062, 0.5445], ["N", 0.9762, 0.6864, 0.7392], ["Hf", 0.8807, 0.9005, 0.9152], ["O", 0.5632, 0.7554, 0.7676], ["Ga", 0.9208, 0.4634, 0.9149], ["O", 0.7936, 0.4342, 0.579], ["N", 0.0465, 0.9304, 0.6994], ["Hf", 0.6663, 0.5145, 0.5461], ["N", 0.9581, 0.7499, 0.5688], ["Ga", 0.4844, 0.6819, 0.5135], ["Hf", 0.7002, 0.489, 0.6411], ["O", 0.2685, 0.8945, 0.82], ["Ga", 0.8569, 0.7458, 0.6139], ["Hf", 0.2474, 0.9074, 0.7574], ["O", 0.7125, 0.2794, 0.5234], ["Hf", 0.3848, 0.4155, 0.5663], ["Ga", 0.4109, 0.8701, 0.8433], ["N", 0.8493, 0.596, 0.6269], ["O", 0.7103, 0.2602, 0.7311], ["Hf", 0.5808, 0.9675, 0.568], ["N", 0.5464, 0.1435, 0.6775], ["Hf", 0.1302, 0.1533, 0.9049], ["Hf", 0.7485, 0.2255, 0.6722], ["O", 0.8596, 0.2236, 0.6133], ["Hf", 0.6816, 0.205, 0.7888], ["Ga", 0.8442, 0.2223, 0.9409], ["Ga", 0.831, 0.0647, 0.6033], ["Ga", 0.6089, 0.7443, 0.591], ["O", 0.4963, 0.6779, 0.6904], ["Ga", 0.7965, 0.9326, 0.6889], ["O", 0.7253, 0.2435, 0.8974], ["N", 0.8721, 0.4494, 0.773], ["Hf", 0.3627, 0.3302, 0.9113], ["N", 0.4583, 0.3196, 0.8575], ["Hf", 0.6478, 0.4038, 0.8964], ["Ga", 0.2618, 0.4553, 0.7596], ["O", 0.0671, 0.8907, 0.7947], ["O", 0.5475, 0.0388, 0.9165], ["Ga", 0.5518, 0.8081, 0.6749], ["O", 0.1208, 0.0864, 0.8433], ["N", 0.923, 0.6279, 0.8293], ["O", 0.333, 0.1657, 0.9265], ["O", 0.2263, 0.4274, 0.5453], ["O", 0.6823, 0.6054, 0.7886], ["N", 0.5738, 0.8794, 0.8335], ["O", 0.1273, 0.816, 0.6304], ["O", 0.6562, 0.2986, 0.6277], ["Hf", 0.6485, 0.8988, 0.7711], ["O", 0.9201, 0.6198, 0.925], ["Hf", 0.4512, 0.1193, 0.7329], ["Hf", 0.3929, 0.6658, 0.898], ["Hf", 0.8814, 0.6387, 0.6887], ["O", 0.5041, 0.2544, 0.7786], ["Ga", 0.8428, 0.15, 0.8651], ["Hf", 0.4096, 0.5368, 0.6716], ["O", 0.1234, 0.1602, 0.9686], ["O", 0.135, 0.6679, 0.9682], ["O", 0.334, 0.7004, 0.9545], ["Hf", 0.1857, 0.4456, 0.8557], ["N", 0.7626, 0.0515, 0.6542], ["O", 0.5957, 0.0626, 0.761], ["Ga", 0.8181, 0.2896, 0.5642], ["N", 0.6469, 0.8956, 0.7051], ["O", 0.3827, 0.5743, 0.5373], ["Hf", 0.9657, 0.8558, 0.7503], ["Hf", 0.8715, 0.8953, 0.5452], ["N", 0.6212, 0.5953, 0.5946], ["N", 0.556, 0.8926, 0.6258], ["O", 0.1293, 0.6031, 0.5818], ["O", 0.221, 0.3062, 0.7571], ["Ga", 0.2502, 0.3095, 0.7031], ["O", 0.9457, 0.2397, 0.5396], ["N", 0.956, 0.8334, 0.8669], ["O", 0.3865, 0.2708, 0.6056], ["O", 0.7764, 0.0095, 0.8799], ["O", 0.5887, 0.5071, 0.8504], ["N", 0.8045, 0.8483, 0.7832], ["O", 0.8554, 0.7978, 0.6692], ["N", 0.7348, 0.1388, 0.9675], ["Hf", 0.3756, 0.0101, 0.9184], ["Ga", 0.2308, 0.5982, 0.5376], ["O", 0.9873, 0.9902, 0.5125], ["Hf", 0.7247, 0.431, 0.7388], ["Hf", 0.0132, 0.1006, 0.7191], ["O", 0.0246, 0.2104, 0.766], ["O", 0.1489, 0.3647, 0.666], ["Ga", 0.5218, 0.2249, 0.6293], ["O", 0.5503, 0.392, 0.5578], ["Ga", 0.6049, 0.6314, 0.7362], ["Hf", 0.1733, 0.1737, 0.7929], ["O", 0.5875, 0.1298, 0.4866], ["O", 0.163, 0.7704, 0.8866], ["O", 0.7328, 0.6872, 0.8592], ["Ga", 0.704, 0.6693, 0.9157], ["Hf", 0.2527, 0.1698, 0.6312], ["O", 0.7691, 0.7962, 0.9337], ["Hf", 0.0868, 0.3393, 0.5488], ["O", 0.1435, 0.198, 0.5186], ["N", 0.1058, 0.1389, 0.666], ["Hf", 0.017, 0.553, 0.7825], ["O", 0.3444, 0.4294, 0.7094], ["N", 0.5345, 0.3041, 0.9376], ["O", 0.1456, 0.6116, 0.8293], ["O", 0.9983, 0.4647, 0.5235], ["O", 0.9159, 0.2163, 0.6891], ["Ga", 0.9359, 0.3126, 0.7944], ["N", 0.9544, 0.1559, 0.9057], ["O", 0.3289, 0.1901, 0.6879], ["N", 0.7443, 0.0105, 0.5589], ["N", 0.2076, 0.2927, 0.8792], ["O", 0.3808, 0.8451, 0.8995], ["Ga", 0.3693, 0.8516, 0.5378], ["N", 0.5195, 0.7999, 0.5497], ["N", 0.7241, 0.5813, 0.7019], ["O", 0.1917, 0.986, 0.9071], ["O", 0.1582, 0.0573, 0.7524], ["O", 0.3847, 0.9729, 0.7323], ["O", 0.3963, 0.0311, 0.8584], ["O", 0.4369, 0.9886, 0.5269], ["Hf", 0.7843, 0.5236, 0.8262], ["Hf", 0.0288, 0.6627, 0.8768], ["Hf", 0.5811, 0.6977, 0.8293], ["O", 0.5452, 0.4648, 0.658], ["O", 0.6824, 0.5286, 0.9401], ["N", 0.9795, 0.0133, 0.5918], ["O", 0.7907, 0.3914, 0.6797], ["Ga", 0.8511, 0.7714, 0.8291], ["O", 0.0627, 0.398, 0.8138], ["Ga", 0.6105, 0.0102, 0.6629], ["Hf", 0.9256, 0.5604, 0.5698], ["Hf", 0.1826, 0.8203, 0.9446], ["N", 0.4062, 0.7055, 0.836], ["N", 0.0162, 0.8604, 0.9499], ["Hf", 0.5486, 0.2332, 0.5315], ["O", 0.3096, 0.9263, 0.9715], ["N", 0.8344, 0.2044, 0.813], ["O", 0.2401, 0.7729, 0.5499], ["O", 0.748, 0.8055, 0.5823], ["N", 0.4099, 0.3178, 0.5076], ["O", 0.2425, 0.0219, 0.6148], ["O", 0.3283, 0.487, 0.6193], ["Hf", 0.1237, 0.9146, 0.8511], ["O", 0.263, 0.7371, 0.7583], ["N", 0.8042, 0.4401, 0.8785], ["Hf", 0.0149, 0.2698, 0.6436], ["N", 0.5943, 0.5894, 0.4941], ["O", 0.543, 0.1311, 0.5802], ["O", 0.3174, 0.5089, 0.8932], ["Hf", 0.1445, 0.6814, 0.7116], ["O", 0.8072, 0.5988, 0.5287], ["O", 0.5517, 0.6808, 0.9005], ["O", 0.8747, 0.003, 0.7297], ["O", 0.6065, 0.1252, 0.8381], ["Hf", 0.1568, 0.5178, 0.636], ["Ga", 0.6272, 0.9925, 0.8684], ["Hf", 0.0952, 0.9705, 0.6377], ["N", 0.8952, 0.3645, 0.9614], ["N", 0.1481, 0.5422, 0.7453], ["Ga", 0.6179, 0.1721, 0.9332], ["O", 0.024, 0.4182, 0.6028], ["O", 0.5515, 0.4868, 0.7478], ["N", 0.1328, 0.8587, 0.7144], ["O", 0.384, 0.7798, 0.4868], ["Ga", 0.1097, 0.7609, 0.5809], ["O", 0.0633, 0.497, 0.8927], ["O", 0.0434, 0.5958, 0.6677], ["O", 0.1593, 0.6183, 0.4891]]}, "definitions": "The barrier for holes is the channel's valence edge less the insulator's, and that for electrons is the insulator's conduction edge less the channel's. By our own rule, the glass's valence edge passes over one filled level for every 20 anions, which in oxides usually puts it 0.2 to 0.7 eV under the highest, and with nitrogen can put it further. Its conduction edge passes over up to as many empty levels that are spread over fewer than ten atoms.", "run_times": ["r²SCAN and HSE06 on the channel's crystal in our DFT code (8 atoms): 52 s on 16 vCPUs (AMD EPYC).", "melt, quench and vibrations of the glass with PET-MAD, 6 runs (110 atoms): 937 to 1,235 s each on 4 vCPUs (Intel Xeon).", "r²SCAN relaxation of the glass in our DFT code, 6 runs (110 atoms): 159 to 661 s each on 16 vCPUs (AMD EPYC, Intel Xeon).", "levels of the glass in our DFT code, once with HSE06 and twice with dielectric-dependent PBE0, 6 runs (110 atoms): 504 to 989 s each on 16 vCPUs (AMD EPYC, Intel Xeon).", "melt and quench of the insulator on the channel with PET-MAD, 10 runs (265 atoms): 1,214 to 2,891 s each on 16 vCPUs (AMD EPYC).", "r²SCAN relaxation of the stack in our DFT code, 10 runs (265 atoms): 368 to 1,745 s each on 16 vCPUs (AMD EPYC, Intel Xeon)."]}